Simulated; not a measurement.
{"formula": "Ta3CP", "space_group": "Cmcm", "property": "relaxed structure and formation energy", "method": {"name": "r²SCAN", "program": "dft", "known_error": "On compounds other than oxides and halides in our tests, it missed measured formation enthalpies by 0.06 eV per atom and volumes by 1.6% on average. Its competing phases and elements may have used any of our builds. Put on one zero, their energies agreed within 0.13 meV per atom in nine of ten, but about one magnetic run in fifty ended in another state."}, "notes": ["A learned potential took the relaxation's first steps, and DFT finished it. No distortion of lower symmetry was looked for, except any that an order of spins or orbitals brings, so the crystal may be unstable against one.", "The values with spin–orbit coupling rest on a further run, with no atom moved. All the others leave it out.", "The hull is built from a list of measured and predicted phases of these elements, in the same method. Most of those were relaxed by a learned potential and then loosely by DFT, which in a few left the potential's cell as it was.", "In our tests the cohesive energies of 22 transition metals missed by 0.4 eV per atom on average, and a compound carries its elements' errors in proportion.", "The states at the Fermi level are averaged over about 0.1 eV.", "A label such as Ta1 counts that element's sites, in the structure's order.", "The formation energy is relative to bcc Ta, graphite and black P (measured enthalpies usually start from red P or else from white P, which lies higher).", "Our list of phases has no other structure of this formula, so none was compared."], "structure": {"cell": {"a": 3.312, "b": 10.463, "c": 8.014}, "sites": [["Ta", "4c", 0, 0.0674, 0.25], ["Ta", "8f", 0, 0.3637, 0.0603], ["C", "4a", 0, 0, 0], ["P", "4c", 0, 0.7434, 0.25]], "relaxed_in": "r²SCAN", "before_relaxation": {"source": "a calculated one from the Alexandria database", "space_group": "Cmcm", "cell": {"a": 3.31, "b": 10.584, "c": 8.062}, "sites": [["Ta", "4c", 0, 0.0671, 0.25], ["Ta", "8f", 0, 0.3652, 0.0605], ["C", "4a", 0, 0, 0], ["P", "4c", 0, 0.743, 0.25]]}}, "values": {"formation_energy_eV_per_atom": -0.756, "energy_above_hull_meV_per_atom": 74, "cohesive_energy_eV_per_atom": 7.73, "band_gap_eV": 0.0, "states_at_fermi_level_per_eV_per_atom": 0.48, "unenhanced_sommerfeld_coefficient_mJ_per_K2_per_mol_of_atoms": 1.12, "density_g_per_cm3": 14.01, "volume_Å3_per_atom": 13.89, "magnetic_order": "none", "formation_energy_with_spin_orbit_eV_per_atom": -0.757, "band_gap_with_spin_orbit_eV": 0.0, "states_at_fermi_level_with_spin_orbit_per_eV_per_atom": 0.48, "dimensions_of_bonding": 3, "is_polar": false, "nearest_neighbours_Å": {"Ta–C": 2.12, "Ta–P": 2.48}, "neighbours": {"Ta1": "2 C at 2.12 Å (141° apart), 2 P at 2.48 Å and 12 Ta at 3.07 to 3.45 Å", "Ta2": "2 C at 2.24 Å (95° apart), 3 P (2 at 2.58 and 1 at 2.73 Å) and 11 Ta at 3.01 to 3.45 Å", "C": "6 Ta (2 at 2.12 and 4 at 2.24 Å)", "P": "8 Ta (2 at 2.48, 4 at 2.58 and 2 at 2.73 Å)"}, "lowest_mixture_of_other_formulas": [{"formula": "Ta2C", "space_group": "P-3m1", "share_of_atoms": 0.6, "formation_energy_eV_per_atom": -0.698, "structure_is_from": "the Materials Project"}, {"formula": "TaP", "space_group": "I4_1md", "share_of_atoms": 0.4, "formation_energy_eV_per_atom": -1.028, "structure_is_from": "the Materials Project"}], "energy_above_that_mixture_meV_per_atom": 74}, "notes_on_the_results": {"notes": ["Through its 2 C and 2 P, Ta1 shares edges with 6 Ta, and corners with 12 Ta (Ta–C/P–Ta 84 to 180°). Through its 2 C and 3 P, Ta2 shares edges with 9 Ta, and corners with 13 Ta (Ta–C/P–Ta 90 to 180°).", "The relaxed crystal is itself among the listed phases, one built by analogy.", "No lower state came from starting with parallel spins."]}, "run_times": {"relaxation_and_ground_state": ["The learned potential PET-MAD, first guess at the structure, which DFT may not use (10 atoms): 11 s on 4 vCPUs (Intel Xeon).", "r²SCAN single point, 5 runs (10 atoms): from 14 s (288 k-points, light settings) to 30 s (600 k-points) on 4 vCPUs (Intel Xeon), summing to 1.8 min.", "r²SCAN relaxation, 2 runs (10 atoms, 5 steps): 9 s (288 k-points) and 9 s (600 k-points) on 16 vCPUs (AMD EPYC).", "r²SCAN single point with band energies (10 atoms, 324 k-points, bands at 286 k-points): 10 s on 16 vCPUs (AMD EPYC).", "r²SCAN single point with density of states (10 atoms, 144 k-points, 1,152-point k-mesh for the density of states): 7 s on 16 vCPUs (AMD EPYC).", "r²SCAN+SOC single point with density of states (10 atoms, 144 k-points, 1,152-point k-mesh for the density of states): 18 s on 16 vCPUs (AMD EPYC).", "Together these used 22 vCPU-minutes."]}}